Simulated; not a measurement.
{"formula": "Cu2CdGeSe4", "space_group": "Pmn2_1", "property": "relaxed structure and formation energy", "method": {"name": "r²SCAN", "program": "dft", "known_error": "On compounds other than oxides and halides in our tests, it missed measured formation enthalpies by 0.06 eV per atom and volumes by 1.6% on average. Its competing phases and elements may have used any of our builds. Put on one zero, their energies agreed within 0.13 meV per atom in nine of ten, but about one magnetic run in fifty ended in another state."}, "notes": ["A learned potential took the relaxation's first steps, and DFT finished it. No distortion of lower symmetry was looked for, except any that an order of spins or orbitals brings, so the crystal may be unstable against one.", "The hull is built from a list of measured and predicted phases of these elements, in the same method. Most of those were relaxed by a learned potential and then loosely by DFT, which in a few left the potential's cell as it was.", "In our tests the cohesive energies of 22 transition metals missed by 0.4 eV per atom on average, and a compound carries its elements' errors in proportion.", "A label such as Se1 counts that element's sites, in the structure's order.", "The formation energy is relative to fcc Cu, hcp Cd, diamond Ge and trigonal Se.", "r²SCAN puts Cu's and Ag's filled d levels too high, so such a compound's gap is typically 0.6 to 1.1 eV too narrow, and can close."], "caution": "Some of these results are doubtful; see the notes after them.", "structure": {"cell": {"a": 8.102, "b": 6.891, "c": 6.62}, "sites": [["Cu", "4b", 0.2486, 0.1723, 0], ["Cd", "2a", 0, 0.3446, 0.4961], ["Ge", "2a", 0, 0.6745, 0.995], ["Se", "2a", 0, 0.3389, 0.8984], ["Se", "2a", 0, 0.7048, 0.3575], ["Se", "4b", 0.2336, 0.8463, 0.8627]], "relaxed_in": "r²SCAN", "before_relaxation": {"source": "a calculated one from the Open Quantum Materials Database", "space_group": "Pmn2_1", "cell": {"a": 8.178, "b": 6.962, "c": 6.691}, "sites": [["Cu", "4b", 0.2485, 0.1748, 0], ["Cd", "2a", 0, 0.3445, 0.4965], ["Ge", "2a", 0, 0.6768, 0.9935], ["Se", "2a", 0, 0.3386, 0.8978], ["Se", "2a", 0, 0.7048, 0.3584], ["Se", "4b", 0.2352, 0.8497, 0.8613]]}}, "values": {"formation_energy_eV_per_atom": -0.415, "energy_above_hull_meV_per_atom": 6, "cohesive_energy_eV_per_atom": 3.27, "band_gap_eV": 0.21, "gap_is_direct": true, "least_direct_gap_eV": 0.21, "density_g_per_cm3": 5.64, "volume_Å3_per_atom": 23.1, "magnetic_order": "none", "dimensions_of_bonding": 3, "is_polar": true, "nearest_neighbours_Å": {"Cu–Se": 2.4, "Ge–Se": 2.4, "Cd–Se": 2.65}, "neighbours": {"Cu": "4 Se (1 at 2.40, 2 at 2.41 and 1 at 2.43 Å) [CuSe₄ tetrahedron, angles 103 to 116°]", "Cd": "4 Se (1 at 2.65, 1 at 2.66 and 2 at 2.68 Å) [CdSe₄ tetrahedron]", "Ge": "4 Se (3 at 2.40 and 1 at 2.41 Å) [GeSe₄ tetrahedron, angles 104 to 112°]", "Se1": "1 Ge at 2.40 Å, 2 Cu at 2.41 Å and 1 Cd at 2.66 Å", "Se2": "2 Cu at 2.40 Å, 1 Ge at 2.41 Å and 1 Cd at 2.65 Å", "Se3": "1 Ge at 2.40 Å, 2 Cu at 2.41 and 2.43 Å and 1 Cd at 2.68 Å"}, "shortest_distances_of_other_pairs_Å": {"Cu–Cd": 3.9, "Cu–Ge": 3.98}, "lowest_mixture_of_other_formulas": [{"formula": "Cu5Ge2Se7", "space_group": "C2", "share_of_atoms": 0.7, "formation_energy_eV_per_atom": -0.311, "structure_is_by_analogy": true}, {"formula": "CdSe", "space_group": "P6_3mc", "share_of_atoms": 0.25, "formation_energy_eV_per_atom": -0.765, "structure_is_from": "the Materials Project"}, {"formula": "GeSe2", "space_group": "P2_1/c", "share_of_atoms": 0.037, "formation_energy_eV_per_atom": -0.317, "structure_is_from": "the Materials Project"}, {"formula": "Ge", "share_of_atoms": 0.013}], "energy_above_that_mixture_meV_per_atom": 6}, "measured": ["Measured: band gap 1.2 eV (orthorhombic).", "Measured: band gap 1.27 eV (powder, external quantum efficiency edge).", "Measured: band gap 1.2 eV (wurtz-stannite, 300 K, direct).", "Measured: density 5.638 g/cm³ (β, orthorhombic).", "Measured: density 5.686 g/cm³ (wurtz-stannite, 300 K, X-ray)."], "notes_on_the_results": {"notes": ["With a gap as narrow as this crystal's, r²SCAN can put the wrong valley lowest, as it does in Ge.", "Through its 4 Se, Cu shares corners with 4 Cu (Cu–Se–Cu 113 to 116°), 4 Cd and 4 Ge. Through its 4 Se, Cd shares corners with 8 Cu and 4 Ge. Through its 4 Se, Ge shares corners with 8 Cu and 4 Cd.", "Another structure of this formula, one from the Materials Project in space group I-42m, lies 3 meV per atom below the crystal, which counts as a tie, and has nearly the same volume.", "No moments survive from a start with parallel spins.", "The band gap is direct, at Γ."]}, "run_times": {"relaxation_and_ground_state": ["The learned potential PET-MAD, first guess at the structure, which DFT may not use (16 atoms): 11 s on 4 vCPUs (AMD EPYC).", "r²SCAN single point, 5 runs (16 atoms): from 23 s (36 k-points, light settings) to 68 s (128 k-points) on 4 vCPUs (AMD EPYC), summing to 4.0 min.", "r²SCAN relaxation (16 atoms, 54 k-points, 5 steps): 13 s on 16 vCPUs (AMD EPYC).", "r²SCAN single point with band energies (16 atoms, 72 k-points, bands at 93 k-points): 33 s on 16 vCPUs (AMD EPYC).", "r²SCAN single point with band energies (16 atoms, 72 k-points, bands at 4 k-points): 40 s on 4 vCPUs (AMD EPYC).", "Together these used 32 vCPU-minutes."]}}